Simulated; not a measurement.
{"case": "Sb in place of Si at the interface of SiO₂ on 4H-SiC(0001)", "method": "The results below are calculated by density functional theory, and not measured. Each follows the name of its functional. The learned potential PET-MAD relaxed 133 starting structures. From its lowest, undistorted sites and displacements of the best, r²SCAN in our DFT code (PAW, 500 eV, Gaussian smearing of 0.1 eV) relaxed 30 to 0.02 eV/Å on a shifted 3×3 k-mesh, and gave the listed sites' values on 6×6. The slab has a dipole correction. Its two ends are held, at the distance that PET-MAD's relaxation or else the clean cell gave, unless r²SCAN's stress across it was over 0.3 GPa and so reset that. HSE06, also in our DFT code, ran on the whole cell at r²SCAN's structures. Its value is its difference from r²SCAN on 3×3, added to r²SCAN's. Taking that on 2×2 instead moves the energies and shifts that are given by up to 0.02 eV. A site has spin only where a moment is given, but HSE06 also allows it on the others that have no wide gap. Nothing has spin–orbit coupling.", "check_against_measurements": "This method failed its check against measurements: at Si/SiO₂, r²SCAN missed six segregation energies from silicon's interior by 0.46 eV (root mean square), binding all five donors and acceptors 0.4 to 0.5 eV too weakly, and HSE06 did no better. Four energies that involve the oxide's interior put the dopant 2.5 to 4.6 eV too high there, and five potential steps missed measured changes in the band offset, mostly at unknown densities of dopant, by 1.06 eV, against 0.64 eV for guessing no change. No measurement tested the offsets themselves, which site is lowest, or any interface but SiO₂ on Si and on SiC.", "numerical_checks": "In 13 cases at insulators, r²SCAN single points in VASP came within 0.06 eV of our DFT code's for one segregation energy each and any shift, and a finer k-mesh moved those by up to 0.03 eV. A longer search found one lower site for that energy, of N by 0.18 eV, and a form of Se in Si that only a dense sheet can take.", "limits": "This is one ordered interface at 0 K, with one dopant atom in each cell. It has no steps, dislocations, vacancies, clusters or second phases, which can dominate a real sample, and nothing tests whether so much of the dopant would dissolve.", "interface": "Calculated figures here are r²SCAN's, unless another method is named. The slab has 24 Å of 4H-SiC(0001), at r²SCAN's lattice constant (a = 3.077 Å), under 14 Å of SiO₂. This is its Si face, with no excess carbon. Its top bilayer is turned against the next, so the outer C plane is on a hexagonal site. The oxide strains that face, and stretches some Si–C bonds to 1.95 Å, against 1.89 in the crystal. The crystal is polar, and the clean slab has no carriers to screen that, so an electron's energy in it rises by 0.20 eV/nm towards the oxide. A dopant's carriers can screen this field, which then adds to its shift. The oxide is one small network of SiO₄ tetrahedra, of about 2.3 g/cm³ on average, which stands in for the glass but repeats with the cell. The middle of its widest cage is about 3.1 Å from the nearest atom. No bond dangles, and hydrogen closes both outer faces. The cell has seven Si atoms that bond both to O and to the semiconductor, with which they are counted. They lie in one plane, and each has one O neighbour. It is from 192 networks that were annealed by switching bonds under a model of springs. Of the denser ones, the learned potential PET-MAD picked and annealed four of low energy, and r²SCAN's energies chose among those. A real interface has many local structures, and this is only one. It was relaxed in r²SCAN with its top free, and its outer atoms at both ends are held from then on. Two dozen coolings of 3 ps with PET-MAD, which began at 700 to 1900 K, reached no lower structure (by more than 0.015 eV, once r²SCAN had relaxed the nearest).", "definitions": "The segregation energy is that of the cell with Sb on the lowest site found at the interface, less that with it on the lowest found in one side's interior, both in place of Si. It is negative where the dopant prefers the interface, which reaches from about 3.6 Å under the boundary to 3.6 Å over it. The boundary is the height at which 4H-SiC, below, meets SiO₂. The energies in sites count from that lowest site at the interface. Every cell is neutral and has one dopant, so in an interior too the dopants form a sheet. Its carriers can pass to the other side, 1 to 2 nm away, so that reference isn't a bulk crystal's at a set Fermi level. The shift, or potential step, is the rise that the dopant gives to the bands of SiO₂ against those of 4H-SiC, from the electrostatic potential at each side's deep atoms. It wasn't tried in place of C or O or as an interstitial, where it may lie lower.", "warnings": ["There is no value at a lower density, so how far the results are from a lone dopant's is untested.", "Some of these results are doubtful; see the notes after them."], "dopant_density_in_1e14_per_cm2": 1.74, "segregation_energy_eV": {"from the interior of 4H-SiC": {"r2SCAN": -1.06, "HSE06": -0.96}, "from the interior of SiO₂": {"r2SCAN": null, "HSE06": null}}, "potential_step_eV": {"r2SCAN": 0.14, "HSE06": 0.15}, "lowest_site_at_the_interface": {"relaxed_in": "r2SCAN", "place": "the first atomic layer of 4H-SiC", "sort": "in place of Si", "height_over_the_boundary_A": -0.3, "neighbours": "1 O at 2.09 Å and 3 C at 2.16 to 2.19 Å", "replaces_atom": 4, "largest_move_of_another_atom_A": 0.6, "moment_muB": {"r2SCAN": 1.0}}, "partition_energy_eV": {"inside SiO₂ less inside 4H-SiC": {"r2SCAN": null, "HSE06": null}}, "sites": [{"relaxed_in": "r2SCAN", "place": "the interior of 4H-SiC", "sort": "in place of Si", "height_over_the_boundary_A": -13.4, "neighbours": "4 C at 2.06 to 2.07 Å", "replaces_atom": 71, "counts_as_the_interface": false, "energy_eV": {"r2SCAN": 1.06}, "raises_the_upper_ends_levels_against_the_lowers_by_eV": {"r2SCAN": -0.2}}, {"relaxed_in": "r2SCAN", "place": "the interior of 4H-SiC", "sort": "in place of Si", "height_over_the_boundary_A": -10.9, "neighbours": "4 C at 2.06 Å", "replaces_atom": 57, "counts_as_the_interface": false, "energy_eV": {"r2SCAN": 1.06, "HSE06": 0.96}, "raises_the_upper_ends_levels_against_the_lowers_by_eV": {"r2SCAN": -0.28}}, {"relaxed_in": "r2SCAN", "place": "the fifth atomic layer of 4H-SiC", "sort": "in place of Si", "height_over_the_boundary_A": -5.8, "neighbours": "4 C at 2.06 to 2.07 Å", "replaces_atom": 32, "counts_as_the_interface": false, "energy_eV": {"r2SCAN": 1.01}, "raises_the_upper_ends_levels_against_the_lowers_by_eV": {"r2SCAN": -0.52}}, {"relaxed_in": "r2SCAN", "place": "the third atomic layer of 4H-SiC", "sort": "in place of Si", "height_over_the_boundary_A": -3.3, "neighbours": "4 C at 2.06 to 2.09 Å", "replaces_atom": 15, "counts_as_the_interface": true, "energy_eV": {"r2SCAN": 1.02}, "potential_step_eV": {"r2SCAN": -0.81}}, {"relaxed_in": "r2SCAN", "place": "the third atomic layer of 4H-SiC", "sort": "in place of Si", "height_over_the_boundary_A": -3.2, "neighbours": "4 C at 2.07 to 2.14 Å", "replaces_atom": 16, "counts_as_the_interface": true, "energy_eV": {"r2SCAN": 0.8}, "potential_step_eV": {"r2SCAN": -0.83}}, {"relaxed_in": "r2SCAN", "place": "the first atomic layer of 4H-SiC", "sort": "in place of Si", "height_over_the_boundary_A": -0.4, "neighbours": "1 O at 2.00 Å and 3 C at 2.14 to 2.20 Å", "replaces_atom": 7, "largest_move_of_another_atom_A": 0.7, "moment_muB": {"r2SCAN": 1.0}, "counts_as_the_interface": true, "energy_eV": {"r2SCAN": 0.83}, "potential_step_eV": {"r2SCAN": 0.0}}, {"relaxed_in": "r2SCAN", "place": "the first atomic layer of 4H-SiC", "sort": "in place of Si", "height_over_the_boundary_A": -0.3, "neighbours": "1 O at 2.09 Å and 3 C at 2.16 to 2.19 Å", "replaces_atom": 4, "largest_move_of_another_atom_A": 0.6, "moment_muB": {"r2SCAN": 1.0}, "counts_as_the_interface": true, "energy_eV": {"r2SCAN": 0.0, "HSE06": 0.0}, "potential_step_eV": {"r2SCAN": 0.14, "HSE06": 0.15}}, {"relaxed_in": "r2SCAN", "place": "the interior of SiO₂", "sort": "in place of Si", "height_over_the_boundary_A": 6.8, "neighbours": "4 O at 1.92 to 2.01 Å", "replaces_atom": 148, "moment_muB": {"r2SCAN": 1.0}, "counts_as_the_interface": false, "energy_eV": {"r2SCAN": 2.57, "HSE06": 2.59}, "raises_the_upper_ends_levels_against_the_lowers_by_eV": {"r2SCAN": 0.18}}], "change_in_an_electrons_potential_energy": {"about": "In r²SCAN, with the dopant on that lowest site: the median over the other atoms in slices of 4 Å, against the deep atoms of 4H-SiC.", "height_over_the_boundary_A": [-24, -22, -18, -14, -10, -6, -2, 2, 6, 10, 13], "eV": [0.0, 0.0, 0.0, 0.0, 0.0, -0.01, -0.02, 0.1, 0.11, 0.15, 0.16]}, "why_null": ["For r²SCAN's segregation energy from SiO₂, HSE06's segregation energy from SiO₂, r²SCAN's partition energy and HSE06's partition energy: such values for the interior of SiO₂ missed measurements by 2.5 eV or more, so the calculated energies in the oxide are given only in sites."], "structures": {"about": "Cartesian positions in Å, both relaxed in r²SCAN. The doped one has the lowest site at the interface, and began from PET-MAD's relaxed structure. Atoms count from 1.", "cell": [[8.1421, 0.0, 0.0], [-4.0711, 7.0513, 0.0], [0.0, 0.0, 53.0045]], "boundary_z": 31.71, "held_atoms": [127, 128, 129, 130, 131, 132, 133, 134, 135, 136, 137, 138, 139, 140, 141, 142, 143, 144, 145, 146, 147, 152, 155, 157, 167, 168, 169, 184, 185, 192, 200, 204, 209], "clean": ["Si 6.969 1.342 30.853", "Si 3.491 5.376 30.814", "Si 4.032 2.375 30.948", "Si 0.632 6.305 31.010", "Si 1.122 3.301 30.806", "Si 1.724 0.345 30.861", "Si -1.759 4.384 30.957", "C 4.659 4.025 30.287", "C 5.204 0.984 30.384", "C 1.739 4.991 30.256", "C -1.143 6.050 30.363", "C 2.331 2.001 30.229", "C -0.636 3.034 30.238", "C 4.061 7.049 30.206", "Si 4.655 4.021 28.390", "Si 5.217 0.991 28.431", "Si 1.734 5.017 28.373", "Si -1.158 6.041 28.423", "Si 2.328 2.005 28.363", "Si -0.610 3.023 28.366", "Si 4.065 7.046 28.348", "C 6.955 1.336 27.750", "C 3.482 5.356 27.740", "C 4.077 2.340 27.756", "C 0.575 6.373 27.769", "C 1.148 3.343 27.737", "C 1.749 0.322 27.743", "C -1.753 4.376 27.749", "Si 6.964 1.335 25.865", "Si 3.483 5.359 25.859", "Si 4.073 2.342 25.868", "Si 0.574 6.375 25.874", "Si 1.154 3.347 25.859", "Si 1.744 0.324 25.861", "Si -1.752 4.368 25.864", "C 2.317 6.706 25.239", "C 5.812 2.685 25.236", "C 2.902 3.680 25.236", "C 3.487 0.665 25.237", "C -0.006 4.697 25.238", "C 0.572 1.667 25.240", "C -2.916 5.702 25.230", "Si 2.319 6.708 23.346", "Si 5.811 2.682 23.345", "Si 2.903 3.685 23.345", "Si 3.486 0.665 23.345", "Si -0.005 4.697 23.346", "Si 0.575 1.671 23.347", "Si -2.914 5.702 23.342", "C 6.973 1.336 22.711", "C 3.483 5.365 22.710", "C 4.067 2.344 22.709", "C 0.576 6.373 22.709", "C 1.157 3.351 22.713", "C 1.740 0.330 22.710", "C -1.749 4.360 22.709", "Si 6.974 1.337 20.826", "Si 3.484 5.367 20.825", "Si 4.067 2.345 20.825", "Si 0.577 6.374 20.825", "Si 1.158 3.352 20.826", "Si 1.740 0.331 20.825", "Si -1.749 4.360 20.825", "C 4.648 4.024 20.198", "C 5.230 1.002 20.197", "C 1.740 5.031 20.198", "C -1.168 6.039 20.197", "C 2.322 2.009 20.198", "C -0.586 3.016 20.198", "C 4.066 7.046 20.198", "Si 4.649 4.025 18.306", "Si 5.230 1.003 18.306", "Si 1.741 5.032 18.306", "Si -1.167 6.039 18.306", "Si 2.322 2.010 18.306", "Si -0.585 3.017 18.306", "Si 4.067 7.047 18.306", "C 6.975 1.339 17.671", "C 3.486 5.368 17.671", "C 4.067 2.346 17.671", "C 0.578 6.375 17.671", "C 1.159 3.353 17.671", "C 1.741 0.331 17.671", "C -1.748 4.361 17.671", "Si 6.976 1.340 15.786", "Si 3.487 5.369 15.786", "Si 4.068 2.347 15.786", "Si 0.579 6.376 15.786", "Si 1.160 3.354 15.786", "Si 1.742 0.332 15.786", "Si -1.748 4.362 15.786", "C 2.324 6.712 15.158", "C 5.813 2.683 15.159", "C 2.905 3.690 15.159", "C 3.487 0.668 15.159", "C -0.003 4.698 15.158", "C 0.579 1.676 15.158", "C -2.911 5.705 15.159", "Si 2.325 6.714 13.267", "Si 5.814 2.684 13.267", "Si 2.906 3.692 13.267", "Si 3.488 0.670 13.267", "Si -0.002 4.699 13.267", "Si 0.580 1.677 13.267", "Si -2.910 5.706 13.267", "C 6.977 1.341 12.632", "C 3.488 5.370 12.632", "C 4.069 2.348 12.632", "C 0.580 6.378 12.632", "C 1.162 3.356 12.632", "C 1.743 0.334 12.632", "C -1.746 4.363 12.632", "Si 6.978 1.342 10.748", "Si 3.489 5.371 10.748", "Si 4.070 2.349 10.748", "Si 0.581 6.379 10.748", "Si 1.162 3.357 10.748", "Si 1.744 0.335 10.748", "Si -1.746 4.364 10.748", "C 4.652 4.028 10.119", "C 5.233 1.006 10.119", "C 1.744 5.036 10.119", "C -1.164 6.043 10.119", "C 2.326 2.014 10.119", "C -0.582 3.021 10.119", "C 4.070 7.050 10.119", "Si 4.653 4.029 8.230", "Si 5.234 1.007 8.230", "Si 1.745 5.037 8.230", "Si -1.163 6.044 8.230", "Si 2.326 2.015 8.230", "Si -0.582 3.022 8.230", "Si 0.000 0.000 8.230", "C 6.979 1.343 7.600", "C 3.489 5.372 7.600", "C 4.071 2.350 7.600", "C 0.582 6.380 7.600", "C 1.163 3.358 7.600", "C 1.745 0.336 7.600", "C -1.745 4.365 7.600", "H 6.979 1.343 6.500", "H 3.489 5.372 6.500", "H 4.071 2.350 6.500", "H 0.582 6.380 6.500", "H 1.163 3.358 6.500", "H 1.745 0.336 6.500", "H -1.745 4.365 6.500", "Si 2.563 0.728 38.638", "Si -1.927 4.699 34.192", "Si -1.188 3.222 40.634", "Si 5.130 0.750 40.092", "Si 1.075 5.121 44.798", "Si -3.069 6.797 43.094", "Si 3.057 0.269 35.656", "Si 4.075 5.127 45.480", "Si 0.881 3.168 38.466", "Si 5.266 2.321 45.052", "Si 4.109 0.319 43.062", "Si -0.133 2.640 43.527", "Si 6.067 0.109 36.012", "Si -0.469 2.518 35.672", "Si 2.620 5.672 38.613", "Si 2.238 5.508 33.497", "Si -2.927 5.690 40.315", "Si 0.506 1.630 33.084", "Si 3.608 3.040 34.085", "H 4.682 5.982 46.504", "H -0.033 5.369 45.731", "H 5.570 1.345 46.106", "O -1.750 6.455 39.523", "O 4.087 1.193 38.930", "O -1.762 4.517 32.585", "O 0.964 3.048 32.415", "O -1.464 6.823 43.211", "O 4.400 0.659 41.521", "O -0.224 3.769 39.466", "O 3.928 2.509 32.571", "O 2.598 6.550 34.653", "O 0.910 6.026 32.643", "O -2.345 4.309 40.908", "O 1.534 0.516 32.488", "O 0.241 2.743 37.068", "O 2.285 0.479 37.065", "O -1.512 2.813 44.337", "O 4.529 5.576 43.989", "O 0.378 1.120 43.651", "O 2.001 4.269 38.153", "O 3.469 5.469 32.439", "O -3.492 6.573 41.548", "O -0.336 3.011 41.977", "O 0.444 6.744 36.070", "O 4.530 3.593 45.716", "O -1.804 6.224 34.747", "O 2.324 4.043 34.214", "O -0.728 3.915 34.934", "O 4.848 3.941 34.616", "O 3.303 1.703 34.938", "O 1.051 6.228 43.601", "O 7.148 1.357 32.490", "O 2.467 5.239 45.605", "O 0.491 1.647 34.682", "O 6.319 1.827 40.148", "O 2.778 6.615 37.312", "O 4.284 1.660 43.942", "O 1.674 6.361 39.721", "O 1.541 1.866 39.154", "O 4.055 5.384 39.257", "O 6.295 1.707 35.925", "O 0.965 3.634 44.163"], "doped": ["Si 6.945 1.424 30.772", "Si 3.449 5.417 30.813", "Si 3.986 2.437 30.828", "Sb 0.483 6.438 31.281", "Si 1.097 3.320 30.756", "Si 1.625 0.373 30.734", "Si -1.829 4.396 30.841", "C 4.587 4.080 30.207", "C 5.212 1.178 30.209", "C 1.721 5.001 30.244", "C -1.355 6.051 30.172", "C 2.283 2.023 30.135", "C -0.651 3.093 30.153", "C 3.964 7.095 30.133", "Si 4.596 4.068 28.303", "Si 5.178 1.052 28.315", "Si 1.677 5.070 28.328", "Si -1.230 6.078 28.296", "Si 2.276 2.046 28.267", "Si -0.652 3.066 28.276", "Si 4.000 7.085 28.265", "C 6.914 1.381 27.647", "C 3.420 5.400 27.664", "C 4.020 2.389 27.656", "C 0.523 6.418 27.696", "C 1.102 3.397 27.660", "C 1.684 0.369 27.644", "C -1.809 4.405 27.647", "Si 6.922 1.376 25.768", "Si 3.430 5.398 25.777", "Si 4.022 2.383 25.772", "Si 0.529 6.412 25.791", "Si 1.109 3.393 25.775", "Si 1.690 0.366 25.766", "Si -1.803 4.399 25.768", "C 2.271 6.744 25.150", "C 5.763 2.719 25.138", "C 2.854 3.722 25.145", "C 3.440 0.701 25.151", "C -0.053 4.737 25.151", "C 0.528 1.712 25.145", "C -2.967 5.739 25.143", "Si 2.278 6.741 23.257", "Si 5.769 2.714 23.251", "Si 2.861 3.720 23.254", "Si 3.445 0.698 23.257", "Si -0.047 4.731 23.257", "Si 0.534 1.707 23.255", "Si -2.957 5.735 23.254", "C 6.933 1.368 22.620", "C 3.442 5.398 22.620", "C 4.025 2.376 22.620", "C 0.536 6.406 22.620", "C 1.117 3.386 22.621", "C 1.700 0.363 22.622", "C -1.790 4.393 22.620", "Si 6.940 1.365 20.736", "Si 3.449 5.395 20.735", "Si 4.031 2.373 20.735", "Si 0.542 6.403 20.735", "Si 1.123 3.381 20.736", "Si 1.706 0.359 20.736", "Si -1.784 4.389 20.735", "C 4.614 4.052 20.108", "C 5.196 1.029 20.108", "C 1.706 5.059 20.107", "C -1.201 6.067 20.108", "C 2.288 2.037 20.108", "C -0.620 3.044 20.108", "C 4.033 7.073 20.108", "Si 4.621 4.048 18.217", "Si 5.202 1.026 18.217", "Si 1.713 5.055 18.216", "Si -1.195 6.062 18.217", "Si 2.294 2.033 18.217", "Si -0.613 3.040 18.217", "Si 4.039 7.069 18.217", "C 6.948 1.361 17.582", "C 3.459 5.390 17.582", "C 4.040 2.368 17.582", "C 0.551 6.397 17.582", "C 1.132 3.375 17.582", "C 1.714 0.353 17.582", "C -1.775 4.383 17.582", "Si 6.955 1.357 15.697", "Si 3.465 5.386 15.697", "Si 4.047 2.364 15.697", "Si 0.557 6.394 15.697", "Si 1.139 3.372 15.697", "Si 1.721 0.350 15.697", "Si -1.769 4.379 15.697", "C 2.303 6.729 15.070", "C 5.793 2.699 15.070", "C 2.885 3.707 15.070", "C 3.466 0.685 15.070", "C -0.023 4.714 15.070", "C 0.558 1.692 15.070", "C -2.931 5.721 15.070", "Si 2.310 6.725 13.178", "Si 5.799 2.696 13.179", "Si 2.891 3.703 13.178", "Si 3.473 0.681 13.178", "Si -0.016 4.710 13.178", "Si 0.565 1.688 13.178", "Si -2.924 5.718 13.178", "C 6.964 1.352 12.544", "C 3.474 5.381 12.544", "C 4.056 2.359 12.544", "C 0.566 6.389 12.544", "C 1.148 3.367 12.544", "C 1.730 0.345 12.544", "C -1.760 4.374 12.544", "Si 6.970 1.348 10.659", "Si 3.481 5.378 10.659", "Si 4.062 2.356 10.659", "Si 0.573 6.385 10.659", "Si 1.154 3.363 10.659", "Si 1.736 0.341 10.659", "Si -1.754 4.370 10.659", "C 4.645 4.034 10.031", "C 5.226 1.012 10.031", "C 1.737 5.041 10.031", "C -1.171 6.048 10.031", "C 2.318 2.019 10.031", "C -0.589 3.026 10.031", "C 4.063 7.056 10.031", "Si 4.653 4.029 8.142", "Si 5.234 1.007 8.142", "Si 1.745 5.037 8.142", "Si -1.163 6.044 8.142", "Si 2.326 2.015 8.142", "Si -0.582 3.022 8.142", "Si 0.000 0.000 8.142", "C 6.979 1.343 7.512", "C 3.489 5.372 7.512", "C 4.071 2.350 7.512", "C 0.582 6.380 7.512", "C 1.163 3.358 7.512", "C 1.745 0.336 7.512", "C -1.745 4.365 7.512", "H 6.979 1.343 6.412", "H 3.489 5.372 6.412", "H 4.071 2.350 6.412", "H 0.582 6.380 6.412", "H 1.163 3.358 6.412", "H 1.745 0.336 6.412", "H -1.745 4.365 6.412", "Si 2.620 0.643 38.562", "Si -1.783 4.595 34.094", "Si -1.153 3.160 40.649", "Si 5.119 0.681 40.146", "Si 1.075 5.121 44.798", "Si -3.044 6.797 43.120", "Si 3.250 0.097 35.607", "Si 4.075 5.127 45.480", "Si 0.914 3.103 38.416", "Si 5.266 2.321 45.052", "Si 4.101 0.306 43.090", "Si -0.124 2.626 43.538", "Si 6.240 -0.036 36.098", "Si -0.363 2.398 35.598", "Si 2.630 5.616 38.741", "Si 2.414 5.314 33.705", "Si -2.881 5.644 40.340", "Si 0.521 1.598 33.010", "Si 3.790 2.846 34.024", "H 4.682 5.982 46.504", "H -0.033 5.369 45.731", "H 5.570 1.345 46.106", "O -1.781 6.368 39.413", "O 4.141 1.072 38.914", "O -1.694 4.539 32.465", "O 0.983 3.023 32.358", "O -1.452 6.798 43.323", "O 4.300 0.622 41.528", "O -0.227 3.627 39.417", "O 3.987 2.437 32.455", "O 2.940 6.261 34.898", "O 0.950 5.755 33.200", "O -2.238 4.307 40.962", "O 1.516 0.477 32.370", "O 0.331 2.695 36.988", "O 2.431 0.405 36.974", "O -1.512 2.813 44.337", "O 4.529 5.576 43.989", "O 0.384 1.107 43.683", "O 1.977 4.274 38.161", "O 3.460 5.440 32.444", "O -3.385 6.594 41.550", "O -0.270 2.955 41.971", "O 0.618 6.567 36.086", "O 4.531 3.593 45.716", "O -1.668 6.090 34.710", "O 2.504 3.792 34.264", "O -0.602 3.762 34.795", "O 5.021 3.780 34.498", "O 3.563 1.471 34.815", "O 1.072 6.230 43.601", "O 7.138 1.377 32.418", "O 2.467 5.239 45.605", "O 0.592 1.526 34.603", "O 6.283 1.778 40.237", "O 2.850 6.647 37.516", "O 4.284 1.660 43.942", "O 1.690 6.281 39.869", "O 1.617 1.804 39.059", "O 4.031 5.225 39.405", "O 6.422 1.557 35.864", "O 0.965 3.634 44.163"]}, "notes_on_the_results": {"warnings": ["The bands still bend where they're read, so that r²SCAN's shift changes by 0.06 eV across those layers."]}, "run_times": ["r²SCAN relaxation in our DFT code, 47 runs (209 atoms): 86 to 2,200 s each on 16 vCPUs (AMD EPYC).", "search of the dopant's sites with the learned potential PET-MAD (209 atoms): 669 s on 16 vCPUs (AMD EPYC).", "r²SCAN single point in our DFT code, 3 runs (209 atoms): 330 to 381 s each on 32 vCPUs (AMD EPYC).", "r²SCAN single point in our DFT code, 18 runs (209 atoms): 41 to 408 s each on 16 vCPUs (AMD EPYC).", "HSE06 single point in our DFT code, 4 runs (209 atoms): 190 to 344 s each on 32 vCPUs (AMD EPYC).", "HSE06 single point in our DFT code, 3 runs (209 atoms): 371 to 443 s each on 60 vCPUs (Intel Xeon).", "HSE06 single point in our DFT code (209 atoms): 134 s on 16 vCPUs (AMD EPYC).", "r²SCAN band edges of a bulk crystal in our DFT code, 2 runs (8 atoms): 5 to 8 s each on 16 vCPUs (AMD EPYC).", "HSE06 band edges of a bulk crystal in our DFT code (8 atoms): 15 s on 16 vCPUs (AMD EPYC)."]}